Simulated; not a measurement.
{"material": "Sb(0001) on NbB(111) (CrB structure)", "family": "metal films on borides", "design": {"metal": "Sb(0001)", "substrate": "NbB(111)"}, "interface": "Sb(0001) on NbB(111) (CrB structure)", "metal_structure": "α-arsenic", "model": "A clean film on a clean face, at 0 K. It is strained to a common cell with at least six of its atoms to a layer, and never to a smaller one or a multiple of that, even where the two lattices match, so it usually meets the face at many different sites. The work of adhesion is the work to part them, or twice the metal's surface energy if that is less. The contact angle follows from it by the Young–Dupré equation.", "method": "r²SCAN+rVV10 with PAW at 450 eV, in the DFT code. The learned potential PET-MAD searched for the face's reconstruction and the film's placing, and DFT relaxed the lowest that it found, with the ceramic's lower half held and the film's outer layers rigid. There is no dipole correction. Each material's crystal and surface energy, and an insulator's band edges, were calculated once beforehand, and aren't among this design's timed runs.", "check_against_measurements": {"summary": "The work of adhesion was compared with published wetting, mostly read at second hand (Samsonov 1973, Passerone 2006 and 2007, and others). Nearly all is of liquid drops, whose works were divided by 0.78, the median ratio of the liquids' measured tensions to the calculated surface energies. On 18 pairs, changes were 1.21 J/m² off, against 1.36 for predicting none. All 18 were calculated to wet fully, though 13 were measured at over 90°, perhaps on oxidised faces. Each value is then twice the metal's surface energy, whatever the substrate. With one disputed pair, Cu on TiB₂, the method is no better than predicting no change. The height is unchecked. Those pairs are all on TiB₂, ZrB₂ and HfB₂, so the other borides are unchecked, as are films of Sb, Bi and compounds.", "properties": {"work of adhesion": {"bar": "missed, with an error in a change of 1.21 J/m² where at most 0.45 was allowed, and 55% of signs right where 80% were needed", "least_change_taken_as_resolved": "1.3 J/m²"}}}, "known_limit": "The work to part is the strained film's, while the metal's surface energy is the unstrained one. The contact angle, the cap on the work of adhesion and any interface energy therefore mix the two, and may be biased where the strain changes the film's area by over 5%, as it does in this cell. The size of that bias wasn't calculated.", "work_of_adhesion_J_per_m2": 0.6, "work_to_part_J_per_m2": 1.46, "work_to_part_before_sides_relax_J_per_m2": 1.86, "work_to_part_by_PET_MAD_J_per_m2": 1.34, "given_back_as_sides_relax_J_per_m2": {"film": 0.31, "ceramic": 0.09}, "contact_angle_degrees": 0, "metal_surface_energy_J_per_m2": 0.3, "ceramic_surface_energy_mean_of_both_faces_J_per_m2": 3.44, "first_layer_above_highest_ceramic_atom_angstrom": 2.13, "first_layer_to_nearest_ceramic_atom": {"Sb–B": {"least_angstrom": 2.32, "mean_angstrom": 2.75, "film_atoms": 6, "film_atoms_near_the_least": 2, "near_means_within_angstrom": 0.35}, "Sb–Nb": {"least_angstrom": 2.78, "mean_angstrom": 2.88, "film_atoms": 6, "film_atoms_near_the_least": 6, "near_means_within_angstrom": 0.35}}, "in_the_top_angstrom_of_a_cell_of_the_bare_face": "2 B and 2 Nb", "area_angstrom2": 103.0, "film_principal_strains": [0.0696, -0.0106], "angle_as_laid_between_film_shortest_in_plane_bond_and_face_shortest_repeat_degrees": 0.0, "k_mesh": [6, 1, 1], "crystals": ["NbB is indexed in Cmcm, with a = 3.293 Å, b = 8.729 Å, c = 3.163 Å, as DFT relaxed it. It started from the Crystallography Open Database's entry 1511254, which PET-MAD relaxed first.", "Sb is indexed in R-3m, with a = 4.328 Å, c = 11.344 Å, as DFT relaxed it. It started from the Crystallography Open Database's entry 9009655, which PET-MAD relaxed first."], "structure_relaxed_by_PET_MAD": {"cell_angstrom": [[1.162, 4.416, 0.0], [-22.163, 4.416, 0.0], [0.0, 0.0, 29.442]], "elements": ["B", "B", "B", "B", "B", "Nb", "Nb", "Nb", "Nb", "Nb", "Nb", "Nb", "Nb", "Nb", "Nb", "B", "B", "B", "B", "B", "B", "B", "B", "B", "B", "Nb", "Nb", "Nb", "Nb", "Nb", "Nb", "Nb", "Nb", "Nb", "Nb", "B", "B", "B", "B", "B", "B", "B", "B", "B", "B", "Nb", "Nb", "Nb", "Nb", "Nb", "Nb", "Nb", "Nb", "Nb", "Nb", "B", "B", "B", "B", "B", "B", "B", "B", "B", "B", "Nb", "Nb", "Nb", "Nb", "Nb", "Nb", "Nb", "Nb", "Nb", "Nb", "B", "B", "B", "B", "B", "Sb", "Sb", "Sb", "Sb", "Sb", "Sb", "Sb", "Sb", "Sb", "Sb", "Sb", "Sb", "Sb", "Sb", "Sb", "Sb", "Sb", "Sb", "Sb", "Sb", "Sb", "Sb", "Sb", "Sb", "Sb", "Sb", "Sb", "Sb", "Sb", "Sb", "Sb", "Sb", "Sb", "Sb", "Sb", "Sb"], "positions_angstrom": [[-3.428, 3.938, 5.5], [-8.093, 3.938, 5.5], [-12.758, 3.938, 5.5], [-17.423, 3.938, 5.5], [-20.925, 8.353, 5.5], [0.008, 1.892, 5.596], [-4.657, 1.892, 5.596], [-9.322, 1.892, 5.596], [-12.825, 6.308, 5.596], [-17.49, 6.308, 5.596], [-1.134, 4.568, 6.088], [-5.799, 4.568, 6.088], [-10.464, 4.568, 6.088], [-15.129, 4.568, 6.088], [-19.794, 4.568, 6.088], [-2.438, 2.542, 6.096], [-7.103, 2.542, 6.096], [-11.768, 2.542, 6.096], [-15.271, 6.957, 6.096], [-19.936, 6.957, 6.096], [-3.408, 1.652, 7.583], [-8.073, 1.652, 7.583], [-11.575, 6.068, 7.583], [-16.24, 6.068, 7.583], [-20.905, 6.068, 7.583], [-3.527, 4.048, 7.799], [-8.192, 4.048, 7.799], [-12.857, 4.048, 7.799], [-17.522, 4.048, 7.799], [-21.025, 8.464, 7.799], [-1.152, 2.288, 8.24], [-5.818, 2.288, 8.24], [-10.482, 2.288, 8.24], [-13.985, 6.704, 8.24], [-18.65, 6.704, 8.24], [-1.281, 4.683, 8.431], [-5.946, 4.683, 8.431], [-10.611, 4.683, 8.431], [-15.276, 4.683, 8.431], [-19.941, 4.683, 8.431], [-2.227, 3.777, 9.844], [-6.891, 3.784, 9.832], [-11.556, 3.78, 9.842], [-16.23, 3.785, 9.835], [-19.718, 8.192, 9.824], [-3.518, 1.76, 10.031], [-8.19, 1.766, 10.042], [-11.685, 6.175, 10.042], [-16.37, 6.18, 10.025], [-21.014, 6.173, 10.032], [0.027, 4.4, 10.423], [-4.635, 4.419, 10.443], [-9.299, 4.411, 10.452], [-13.971, 4.419, 10.443], [-18.629, 4.408, 10.451], [-1.263, 2.386, 10.664], [-5.934, 2.395, 10.654], [-10.591, 2.394, 10.681], [-14.101, 6.828, 10.649], [-18.756, 6.802, 10.666], [-2.193, 1.471, 12.088], [-6.873, 1.496, 12.101], [-10.364, 5.917, 12.08], [-15.047, 5.917, 11.938], [-19.68, 5.918, 12.065], [-2.353, 3.866, 12.228], [-7.004, 3.872, 12.205], [-11.712, 3.878, 12.232], [-16.362, 3.877, 12.236], [-19.872, 8.289, 12.199], [0.023, 2.105, 12.662], [-4.655, 2.131, 12.64], [-9.32, 2.143, 12.715], [-12.84, 6.52, 12.664], [-17.499, 6.531, 12.772], [-0.042, 4.534, 12.705], [-4.743, 4.524, 12.767], [-9.466, 4.542, 12.748], [-14.081, 4.542, 12.742], [-18.719, 4.533, 12.75], [-8.309, 4.41, 14.807], [-26.342, 10.256, 15.225], [-15.132, 5.951, 14.414], [-11.277, 7.452, 14.985], [-23.349, 7.658, 14.979], [-19.316, 8.714, 14.929], [-6.585, 6.441, 16.635], [-25.782, 7.827, 16.666], [-13.679, 8.128, 16.44], [-10.688, 5.054, 16.475], [-21.681, 9.497, 16.497], [-18.315, 6.102, 15.635], [-9.244, 6.836, 18.65], [-6.132, 3.893, 18.65], [-16.632, 8.308, 18.65], [-13.519, 5.364, 18.65], [-24.02, 9.78, 18.65], [-20.907, 6.836, 18.65], [-8.594, 4.383, 20.161], [-26.482, 10.271, 20.161], [-15.982, 5.855, 20.161], [-11.707, 7.327, 20.161], [-23.37, 7.327, 20.161], [-19.095, 8.799, 20.161], [-6.782, 6.346, 22.432], [-25.832, 7.818, 22.432], [-14.17, 7.818, 22.432], [-11.057, 4.874, 22.432], [-21.557, 9.29, 22.432], [-18.444, 6.346, 22.432], [-9.244, 6.836, 23.942], [-6.132, 3.893, 23.942], [-16.632, 8.308, 23.942], [-13.519, 5.364, 23.942], [-24.02, 9.78, 23.942], [-20.907, 6.836, 23.942]]}, "structure_relaxed_by_DFT": {"cell_angstrom": [[1.162, 4.416, 0.0], [-22.163, 4.416, 0.0], [0.0, 0.0, 29.442]], "elements": ["B", "B", "B", "B", "B", "Nb", "Nb", "Nb", "Nb", "Nb", "Nb", "Nb", "Nb", "Nb", "Nb", "B", "B", "B", "B", "B", "B", "B", "B", "B", "B", "Nb", "Nb", "Nb", "Nb", "Nb", "Nb", "Nb", "Nb", "Nb", "Nb", "B", "B", "B", "B", "B", "B", "B", "B", "B", "B", "Nb", "Nb", "Nb", "Nb", "Nb", "Nb", "Nb", "Nb", "Nb", "Nb", "B", "B", "B", "B", "B", "B", "B", "B", "B", "B", "Nb", "Nb", "Nb", "Nb", "Nb", "Nb", "Nb", "Nb", "Nb", "Nb", "B", "B", "B", "B", "B", "Sb", "Sb", "Sb", "Sb", "Sb", "Sb", "Sb", "Sb", "Sb", "Sb", "Sb", "Sb", "Sb", "Sb", "Sb", "Sb", "Sb", "Sb", "Sb", "Sb", "Sb", "Sb", "Sb", "Sb", "Sb", "Sb", "Sb", "Sb", "Sb", "Sb", "Sb", "Sb", "Sb", "Sb", "Sb", "Sb"], "positions_angstrom": [[-3.428, 3.938, 5.5], [-8.093, 3.938, 5.5], [-12.758, 3.938, 5.5], [-17.423, 3.938, 5.5], [-20.925, 8.353, 5.5], [0.008, 1.892, 5.596], [-4.657, 1.892, 5.596], [-9.322, 1.892, 5.596], [-12.825, 6.308, 5.596], [-17.49, 6.308, 5.596], [-1.134, 4.568, 6.088], [-5.799, 4.568, 6.088], [-10.464, 4.568, 6.088], [-15.129, 4.568, 6.088], [-19.794, 4.568, 6.088], [-2.438, 2.542, 6.096], [-7.103, 2.542, 6.096], [-11.768, 2.542, 6.096], [-15.271, 6.957, 6.096], [-19.936, 6.957, 6.096], [-3.408, 1.652, 7.583], [-8.073, 1.652, 7.583], [-11.575, 6.068, 7.583], [-16.24, 6.068, 7.583], [-20.905, 6.068, 7.583], [-3.527, 4.048, 7.799], [-8.192, 4.048, 7.799], [-12.857, 4.048, 7.799], [-17.522, 4.048, 7.799], [-21.025, 8.464, 7.799], [-1.152, 2.288, 8.24], [-5.818, 2.288, 8.24], [-10.482, 2.288, 8.24], [-13.985, 6.704, 8.24], [-18.65, 6.704, 8.24], [-1.281, 4.683, 8.431], [-5.946, 4.683, 8.431], [-10.611, 4.683, 8.431], [-15.276, 4.683, 8.431], [-19.941, 4.683, 8.431], [-2.229, 3.777, 9.83], [-6.895, 3.788, 9.82], [-11.558, 3.784, 9.82], [-16.232, 3.792, 9.821], [-19.722, 8.207, 9.804], [-3.52, 1.761, 10.012], [-8.192, 1.768, 10.024], [-11.695, 6.178, 10.015], [-16.374, 6.185, 10.004], [-21.02, 6.185, 10.007], [0.018, 4.42, 10.421], [-4.642, 4.428, 10.428], [-9.312, 4.428, 10.441], [-13.982, 4.43, 10.431], [-18.635, 4.426, 10.437], [-1.267, 2.401, 10.65], [-5.941, 2.407, 10.643], [-10.6, 2.404, 10.659], [-14.108, 6.843, 10.627], [-18.766, 6.826, 10.661], [-2.215, 1.493, 12.088], [-6.895, 1.507, 12.077], [-10.402, 5.927, 12.071], [-15.053, 5.943, 11.914], [-19.712, 5.953, 12.057], [-2.359, 3.879, 12.198], [-7.0, 3.9, 12.186], [-11.718, 3.872, 12.197], [-16.365, 3.901, 12.222], [-19.873, 8.335, 12.168], [0.006, 2.136, 12.669], [-4.682, 2.143, 12.634], [-9.332, 2.165, 12.695], [-12.832, 6.543, 12.634], [-17.511, 6.548, 12.758], [-0.061, 4.547, 12.686], [-4.751, 4.537, 12.745], [-9.48, 4.565, 12.718], [-14.074, 4.571, 12.72], [-18.741, 4.573, 12.724], [-8.385, 4.348, 14.751], [-26.33, 10.363, 15.263], [-15.142, 5.926, 14.362], [-11.312, 7.523, 14.994], [-23.327, 7.672, 15.021], [-19.359, 8.796, 14.907], [-6.556, 6.414, 16.689], [-25.746, 7.936, 16.698], [-13.701, 8.126, 16.476], [-10.693, 5.127, 16.463], [-21.663, 9.486, 16.576], [-18.387, 6.218, 15.698], [-9.253, 6.865, 18.585], [-6.14, 3.921, 18.585], [-16.64, 8.337, 18.585], [-13.528, 5.393, 18.585], [-24.028, 9.809, 18.585], [-20.915, 6.865, 18.585], [-8.603, 4.412, 20.096], [-26.49, 10.299, 20.096], [-15.99, 5.884, 20.096], [-11.715, 7.356, 20.096], [-23.378, 7.356, 20.096], [-19.103, 8.828, 20.096], [-6.79, 6.374, 22.367], [-25.84, 7.846, 22.367], [-14.178, 7.846, 22.367], [-11.065, 4.902, 22.367], [-21.565, 9.318, 22.367], [-18.453, 6.374, 22.367], [-9.253, 6.865, 23.877], [-6.14, 3.921, 23.877], [-16.64, 8.337, 23.877], [-13.528, 5.393, 23.877], [-24.028, 9.809, 23.877], [-20.915, 6.865, 23.877]]}, "work_of_adhesion_is_capped": "The calculated work to part is larger than the metal's own work of cohesion, so the work of adhesion is the latter. The work to part is the interface's, and a margin of under about 0.1 J/m² doesn't settle which would break first.", "run_times": ["search of a film's placings with PET-MAD (116 atoms): 106 s on 16 vCPUs (AMD EPYC).", "r²SCAN+rVV10 relaxation of a slab, 5 runs (36 to 116 atoms): 51 to 525 s each on 16 vCPUs (AMD EPYC, Intel Xeon)."]}